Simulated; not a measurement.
{"property": "hyperfine couplings of a paramagnetic defect, as ESR and ENDOR would see them", "host": "θ-Al₂O₃", "formula": "Al2O3", "defect": "Mg on a site of Al next to an interstitial H", "symbol": "Mg_Al–H_i", "charge": 1, "spin_S": "1/2", "lies_on": "site 2 of Al's 2 kinds (6 O at a mean 1.93 Å in the crystal)", "method": "Every coupling is calculated by DFT, and not measured, in the plane-wave PAW program VASP 6.6.1 (a patched build), with the tensors as in Szász, Hornos, Marsman and Gali (Phys. Rev. B 88, 075202). Each is under its method's name: the screened hybrid HSE06; DD-PBE0, an unscreened hybrid with a share of 1/ε∞ = 0.332 of exact exchange (with ε∞ from r²SCAN in our DFT code); the meta-GGA r²SCAN; or the GGA PBEsol. With less exact exchange a trapped carrier tends to spread further. The cell has 190 sites, on r²SCAN's lattice from our DFT code, with the Γ point alone, a cutoff of 405 eV and the PAW files Al_GW, H, Mg_pv and O. The starting structure and the spin came from an earlier search over sites, shapes and spins, in r²SCAN and HSE06 in our DFT code. HSE06 relaxed it at that spin, aiming at forces under 0.05 eV/Å. Each method was then made self-consistent at that one structure and spin, from HSE06's orbitals. The contact term includes VASP's perturbative term for the core's polarisation at O, which VASP finds with a GGA's potential in every method. It leaves out the frozen core's polarisation at Al and Mg. The calculation is scalar-relativistic, with no spin–orbit coupling, and so has no g shift and no orbital term. It has no vibrations either. Nuclear spins, moments and abundances are from EasySpin's table, after Stone (IAEA INDC(NDS)-0658 and 0650).", "lab_check": "For nuclei other than transition-metal guests' own, the method passed its check against 73 measured couplings of 45 centres: HSE06's median error in a coupling's size was 7%, with 65 within 30%. DD-PBE0's was 7%, r²SCAN's 10% and PBEsol's 19%. HSE06's median error in 16 measured quadrupole couplings' sizes was 8%, and 58 of 71 centres had the point group of their source's model. Signs weren't checked, and many of the measured values were read from abstracts or from others' tables. Another 8 measured centres have no finished calculation.", "known_error": "In tests in HSE06 on a few centres, the largest coupling of the atom with the most spin changed by up to 7% in a cell twice as large (5 centres, in SiC, AlN, Si₃N₄ and HfO₂), by up to 3% with a higher cutoff and finer grids (9 centres), and by under 1% when relaxed further (10). In the first two of those tests, weaker couplings changed by up to 11% and 6%. All of those were at the Γ point. For five more centres in smaller cells of InGaZnO₄, In₂O₃ and ZnO, three of them at a mean-value point, the higher cutoff and finer grids changed none by over 4%. In narrower gaps the spin reaches further, and the errors are larger: for Se⁺ in Si, in PBEsol, 512 sites on a mesh changed the nearest Si's coupling by about 20%, and a weaker one by over a factor of two. Each PAW file was tested on a few small radicals or free ions, against all-electron X2C in PySCF in the same functional, with the coupling's operator by our own code. Each isotope below has VASP's error in a for the worst test with s-like spin, and for the worst with pure p or d spin, whose a comes from polarisation alone, where there was such a test. Those errors are percentages of the all-electron HSE06 value, and a positive one lies on the side away from zero. With p or d spin, much of r²SCAN's and PBEsol's difference from HSE06 in a is this error in the core's treatment, so b and the atoms' spins compare the functionals more fairly. The field gradients weren't tested in that way. Quadrupole couplings of B, Zn, Ga, Ge and In may be somewhat off. Searching 61 defects again, with three times the random moves, found a lower state at 7 of their 183 stable charges (4%).", "definitions": "Couplings are for H = S·A·I, with the state's whole spin S, and include the sign of the isotope's magnetic moment. The isotropic part a is the contact term. The axial part b is half of the dipolar principal value of largest size, so an axial tensor has a + 2b along its axis and a − b across it. At g = 2, 28.0 MHz splits a line by 1 mT. Vzz is the electric field gradient's principal value of largest size, and η is |Vxx − Vyy|/|Vzz|. In the methods other than HSE06, b and Vzz are from the principal values whose axes lie nearest to HSE06's. An atom's spin is the net spin, in electrons, of all the space that is nearer to it than to any other atom, so a vacancy's is shared among its neighbours. The parts by angular momentum are those within its PAW sphere, which misses much of a diffuse orbital and can take in some of a neighbour's. Places are in Å from the defect's middle. They and the axes are in the Cartesian frame of the primitive cell below. A small v is a vacancy.", "notes": ["DD-PBE0 gathers the spin more tightly, and has a force of 0.3 eV/Å at this structure. In a host that screens so weakly HSE06 can still spread a hole too far.", "The quadrupole coupling of Al may be somewhat too small, through its PAW file."], "structure_in_HSE06": {"in_words": "One Mg lies on a 6-fold site of Al, with 6 O at 1.94 to 2.17 Å. One H lies between the sites, with 1 O at 0.98 Å. Those two atoms are 2.84 Å apart.", "atoms_as_element_x_y_z_spin": ["Mg 0.68 0.95 -0.81 0.00", "H -0.68 -0.95 0.81 0.00", "O 0.23 -0.64 0.59 0.00", "O -2.03 -1.88 1.55 0.00", "O 2.55 0.97 -0.30 0.03", "O -1.26 0.97 -1.37 0.01", "O 0.79 -0.61 -2.10 0.00", "O 0.79 2.55 -2.12 0.00", "O 0.36 2.56 0.51 0.80", "Al 0.85 -0.49 2.29 0.00", "Al -2.55 -1.96 -0.15 0.00", "Al 0.69 -2.03 -0.81 0.00", "O -1.19 -1.95 -1.32 0.00", "O -2.04 0.98 1.58 0.02"]}, "spin_on_all_atoms_by_element": {"HSE06": {"Al": -0.01, "H": 0.0, "Mg": 0.0, "O": 1.02}, "DD-PBE0": {"Al": -0.01, "H": 0.0, "Mg": 0.0, "O": 1.02}, "r²SCAN": {"Al": -0.02, "H": 0.0, "Mg": 0.0, "O": 1.02}, "PBEsol": {"Al": -0.01, "H": 0.0, "Mg": 0.0, "O": 1.01}}, "isotopes": {"¹H": {"I": "1/2", "γ/2π_MHz/T": 42.577, "natural_abundance_percent": 99.9885, "tests_on_radicals": {"with s-like spin": {"all_electron_a_in_HSE06_MHz": 1440, "VASP's_error_percent": {"HSE06": 0, "r²SCAN": 1, "PBEsol": 0}}}}, "²⁵Mg": {"I": "5/2", "γ/2π_MHz/T": -2.608, "Q_barn": 0.199, "natural_abundance_percent": 10.0, "tests_on_radicals": {"with s-like spin": {"all_electron_a_in_HSE06_MHz": -177, "VASP's_error_percent": {"HSE06": 0, "r²SCAN": -6, "PBEsol": 0}}, "VASP's_error_in_b_in_HSE06_percent": 1}}, "¹⁷O": {"I": "5/2", "γ/2π_MHz/T": -5.774, "Q_barn": -0.0256, "natural_abundance_percent": 0.038, "tests_on_radicals": {"with s-like spin": {"all_electron_a_in_HSE06_MHz": -275, "VASP's_error_percent": {"HSE06": 3, "r²SCAN": 15, "PBEsol": 6}}, "with pure p spin": {"all_electron_a_in_HSE06_MHz": -58.8, "VASP's_error_percent": {"HSE06": 5, "r²SCAN": 69, "PBEsol": 19}}, "VASP's_error_in_b_in_HSE06_percent": 2}}, "²⁷Al": {"I": "5/2", "γ/2π_MHz/T": 11.103, "Q_barn": 0.1466, "natural_abundance_percent": 100.0, "tests_on_radicals": {"with s-like spin": {"all_electron_a_in_HSE06_MHz": 640, "VASP's_error_percent": {"HSE06": -1, "r²SCAN": -5, "PBEsol": 0}}, "with pure p spin": {"all_electron_a_in_HSE06_MHz": -118, "VASP's_error_percent": {"HSE06": 4, "r²SCAN": 11, "PBEsol": -4}}, "VASP's_error_in_b_in_HSE06_percent": 0}}}, "about_the_shells": "No symmetry was imposed on the runs. The approximate point group has those of the crystal's operations that keep the nearby atoms within 0.07 Å (0.2 Å in a flexible network, if its bonds match), and the main spins and their couplings within 15%, in HSE06 or on a mesh if one was run. Spins and tensors are averaged over it, since the supercell and its k-point often have less symmetry than the defect. Where they split like nuclei by more than that, the group found is too low. A shell is the nuclei of one element that lie about as far from the defect's middle and whose principal values match within about 5% of the largest, by symmetry or by chance. Its values are their mean, and its place, neighbours and axis are those of one of them. Only the defect's own atoms, those with the most spin and the most strongly coupled are given, and none that lies nearly as close to the defect's image in the next cell. The values are for one frozen structure, whose spin can be gathered on fewer atoms than ESR finds. A real centre that hops or tunnels between like distortions shows their average, and one on another of the host's sites may differ.", "approximate_point_group": "C1", "shells": [{"nucleus": "¹H", "count": 1, "role": "the defect's own", "place_Å": "-0.68 -0.95 0.81", "from_the_nearest_atom_with_the_most_spin_Å": 3.67, "neighbours": "1 O at 0.98 Å", "spin_on_each_atom": {"HSE06": 0.0, "DD-PBE0": 0.0, "r²SCAN": 0.0, "PBEsol": 0.0}, "isotropic_a_MHz": {"HSE06": 0.03, "DD-PBE0": -0.02, "r²SCAN": 0.1, "PBEsol": 0.12}, "axial_b_MHz": {"HSE06": 1.27, "DD-PBE0": 1.35, "r²SCAN": 0.99, "PBEsol": 0.78}, "principal_values_in_HSE06_MHz": [2.57, -1.34, -1.14], "axis_of_b_in_HSE06": "0.24 0.97 -0.09"}, {"nucleus": "²⁵Mg", "count": 1, "role": "the defect's own", "place_Å": "0.68 0.95 -0.81", "from_the_nearest_atom_with_the_most_spin_Å": 2.11, "neighbours": "6 O at 1.94 to 2.17 Å", "spin_on_each_atom": {"HSE06": -0.004, "DD-PBE0": -0.004, "r²SCAN": -0.004, "PBEsol": -0.002}, "spin_in_its_sphere_in_HSE06": {"s": -0.001, "p": -0.001}, "isotropic_a_MHz": {"HSE06": 2.06, "DD-PBE0": 2.03, "r²SCAN": 1.79, "PBEsol": 1.49}, "axial_b_MHz": {"HSE06": -0.27, "DD-PBE0": -0.29, "r²SCAN": -0.15, "PBEsol": -0.13}, "principal_values_in_HSE06_MHz": [2.33, 2.31, 1.53], "axis_of_b_in_HSE06": "-0.14 0.80 0.58", "quadrupole_coupling_eQVzz/h_MHz": {"HSE06": -11.1, "DD-PBE0": -11.3, "r²SCAN": -10.4, "PBEsol": -9.21}, "η_in_HSE06": 0.63}, {"nucleus": "¹⁷O", "count": 1, "role": "the one with the most spin in HSE06", "place_Å": "0.36 2.56 0.51", "neighbours": "2 Al at 1.83 to 1.98 Å and 1 Mg at 2.11 Å", "spin_on_each_atom": {"HSE06": 0.803, "DD-PBE0": 0.864, "r²SCAN": 0.601, "PBEsol": 0.448}, "spin_in_its_sphere_in_HSE06": {"s": 0.012, "p": 0.645}, "isotropic_a_MHz": {"HSE06": -50.9, "DD-PBE0": -58.7, "r²SCAN": -73.9, "PBEsol": -18.4}, "core's_part_of_a_in_HSE06_MHz": 102, "axial_b_MHz": {"HSE06": -121, "DD-PBE0": -130, "r²SCAN": -91.9, "PBEsol": -66.4}, "principal_values_in_HSE06_MHz": [-294, 70.9, 70.2], "axis_of_b_in_HSE06": "1.00 -0.02 -0.06", "quadrupole_coupling_eQVzz/h_MHz": {"HSE06": -13.7, "DD-PBE0": -14.9, "r²SCAN": -9.54, "PBEsol": -6.15}, "η_in_HSE06": 0.3}, {"nucleus": "¹⁷O", "count": 1, "place_Å": "2.47 3.86 -0.37", "from_the_nearest_atom_with_the_most_spin_Å": 2.63, "neighbours": "3 Al at 1.77 to 1.87 Å", "spin_on_each_atom": {"HSE06": 0.056, "DD-PBE0": 0.043, "r²SCAN": 0.074, "PBEsol": 0.075}, "spin_in_its_sphere_in_HSE06": {"s": 0.002, "p": 0.05}, "isotropic_a_MHz": {"HSE06": -10.0, "DD-PBE0": -10.5, "r²SCAN": -12.7, "PBEsol": -6.83}, "core's_part_of_a_in_HSE06_MHz": 8.12, "axial_b_MHz": {"HSE06": -10.1, "DD-PBE0": -8.1, "r²SCAN": -12.7, "PBEsol": -12.1}, "principal_values_in_HSE06_MHz": [-30.3, 0.17, 0.0], "axis_of_b_in_HSE06": "-0.65 -0.37 0.66", "quadrupole_coupling_eQVzz/h_MHz": {"HSE06": 3.81, "DD-PBE0": 4.02, "r²SCAN": 3.15, "PBEsol": 2.87}, "η_in_HSE06": 0.36}, {"nucleus": "²⁷Al", "count": 1, "place_Å": "0.79 2.46 2.29", "from_the_nearest_atom_with_the_most_spin_Å": 1.83, "neighbours": "4 O at 1.73 to 1.83 Å", "spin_on_each_atom": {"HSE06": -0.003, "DD-PBE0": -0.003, "r²SCAN": -0.004, "PBEsol": -0.002}, "spin_in_its_sphere_in_HSE06": {"s": -0.003, "p": -0.005, "d": 0.001}, "isotropic_a_MHz": {"HSE06": -22.1, "DD-PBE0": -23.1, "r²SCAN": -19.1, "PBEsol": -14.1}, "axial_b_MHz": {"HSE06": 1.29, "DD-PBE0": 1.4, "r²SCAN": 0.78, "PBEsol": 0.64}, "principal_values_in_HSE06_MHz": [-23.5, -23.3, -19.5], "axis_of_b_in_HSE06": "0.01 -0.04 1.00", "quadrupole_coupling_eQVzz/h_MHz": {"HSE06": 10.1, "DD-PBE0": 10.5, "r²SCAN": 8.5, "PBEsol": 7.83}, "η_in_HSE06": 0.36}, {"nucleus": "¹⁷O", "count": 1, "place_Å": "-2.03 3.87 1.60", "from_the_nearest_atom_with_the_most_spin_Å": 2.94, "neighbours": "3 Al at 1.76 to 1.90 Å", "spin_on_each_atom": {"HSE06": 0.039, "DD-PBE0": 0.027, "r²SCAN": 0.062, "PBEsol": 0.066}, "spin_in_its_sphere_in_HSE06": {"s": 0.001, "p": 0.036}, "isotropic_a_MHz": {"HSE06": -6.67, "DD-PBE0": -6.18, "r²SCAN": -10.3, "PBEsol": -5.46}, "core's_part_of_a_in_HSE06_MHz": 5.78, "axial_b_MHz": {"HSE06": -7.19, "DD-PBE0": -5.26, "r²SCAN": -10.5, "PBEsol": -10.4}, "principal_values_in_HSE06_MHz": [-21.1, 0.56, 0.48], "axis_of_b_in_HSE06": "0.93 -0.28 -0.25", "quadrupole_coupling_eQVzz/h_MHz": {"HSE06": 2.39, "DD-PBE0": 2.6, "r²SCAN": 1.83, "PBEsol": 1.69}, "η_in_HSE06": 0.25}, {"nucleus": "²⁷Al", "count": 1, "place_Å": "0.66 3.98 -0.83", "from_the_nearest_atom_with_the_most_spin_Å": 1.98, "neighbours": "6 O at 1.87 to 1.98 Å", "spin_on_each_atom": {"HSE06": -0.007, "DD-PBE0": -0.006, "r²SCAN": -0.006, "PBEsol": -0.004}, "spin_in_its_sphere_in_HSE06": {"s": -0.002, "p": -0.003, "d": -0.002}, "isotropic_a_MHz": {"HSE06": -15.0, "DD-PBE0": -15.1, "r²SCAN": -13.4, "PBEsol": -10.6}, "axial_b_MHz": {"HSE06": 1.01, "DD-PBE0": 1.12, "r²SCAN": 0.62, "PBEsol": 0.47}, "principal_values_in_HSE06_MHz": [-16.0, -16.0, -13.0], "axis_of_b_in_HSE06": "0.23 0.72 -0.66", "quadrupole_coupling_eQVzz/h_MHz": {"HSE06": 5.1, "DD-PBE0": 5.44, "r²SCAN": 3.92, "PBEsol": 3.32}, "η_in_HSE06": 0.18}, {"nucleus": "¹⁷O", "count": 1, "place_Å": "2.55 0.97 -0.30", "from_the_nearest_atom_with_the_most_spin_Å": 2.82, "neighbours": "2 Al at 1.73 Å and 1 Mg at 1.94 Å", "spin_on_each_atom": {"HSE06": 0.028, "DD-PBE0": 0.021, "r²SCAN": 0.044, "PBEsol": 0.047}, "spin_in_its_sphere_in_HSE06": {"s": 0.001, "p": 0.026}, "isotropic_a_MHz": {"HSE06": -4.78, "DD-PBE0": -5.03, "r²SCAN": -6.38, "PBEsol": -2.85}, "core's_part_of_a_in_HSE06_MHz": 4.12, "axial_b_MHz": {"HSE06": -5.27, "DD-PBE0": -4.18, "r²SCAN": -7.49, "PBEsol": -7.37}, "principal_values_in_HSE06_MHz": [-15.3, 0.52, 0.45], "axis_of_b_in_HSE06": "0.68 -0.42 -0.60", "quadrupole_coupling_eQVzz/h_MHz": {"HSE06": 3.23, "DD-PBE0": 3.33, "r²SCAN": 2.75, "PBEsol": 2.54}, "η_in_HSE06": 0.2}], "agreement_between_methods": {"about": "Each is against HSE06. The overlap is 1 − Σ|s − s′|/Σ(|s| + |s′|) over all atoms, and is 1 where their spins are the same. The counts and the mean are over the shells above that have a principal value of 5 MHz or more in HSE06, and the mean is of the changes' sizes, in the principal value whose axis lies nearest to that of HSE06's largest.", "DD-PBE0": {"overlap_of_the_atoms'_spins": 0.94, "shells_with_the_same_sign_of_a": "6 of 6", "same_strongest_shell": true, "mean_change_in_the_largest_principal_value_percent": 10}, "r²SCAN": {"overlap_of_the_atoms'_spins": 0.8, "shells_with_the_same_sign_of_a": "6 of 6", "same_strongest_shell": true, "mean_change_in_the_largest_principal_value_percent": 26}, "PBEsol": {"overlap_of_the_atoms'_spins": 0.65, "shells_with_the_same_sign_of_a": "6 of 6", "same_strongest_shell": true, "mean_change_in_the_largest_principal_value_percent": 27}}, "host_crystal": {"space_group": "C2/m", "primitive_cell_Å": ["0.0000 2.9100 0.0000", "-1.3533 0.0000 5.4554", "5.9045 -1.4550 -0.0128"], "supercell_matrix": [[4, -1, 0], [1, -1, -2], [3, 2, 1]], "nearest_image_Å": 12.9}, "run_times": ["a rough start in PBEsol or PBEsol+U, an HSE06 relaxation, and the couplings in HSE06 and then in the three other methods, in VASP (191 atoms): 5,401 s on 16 vCPUs (Intel Xeon)."]}